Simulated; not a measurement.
{"formula": "ScMgAu2Si2", "space_group": "P-6m2", "property": "surface energy and work function", "of": {"face": "(1 0 -1 0)", "terminations": ["2 Au, with 2 Si at 1.21 Å beneath it as cut", "ScMg, with 2 Si at 1.21 Å beneath it as cut"]}, "method": {"name": "r²SCAN on a slab", "program": "dft", "known_error": "In our r²SCAN tests, work functions were 0.2 eV too low on average and up to 0.7 (37 faces of 16 crystals), and five elements' mean surface energies within 21% of measurement; compounds' are untested."}, "notes": ["The surface stress is rough: in our test on one face of a metal, it went from 0.8 to 1.9 N/m with the mesh and the thickness.", "The slab's two sides differ, so its energy and stress are their means, and any pair of numbers is in the order of the terminations.", "The slab is bare and stoichiometric. A learned potential (PET-OMat) chose its cut and starting positions, from which r²SCAN relaxed it, with its middle held. A reconstruction may have been missed, and no other thickness was tried.", "The values leave out spin–orbit coupling."], "values": {"mean_surface_energy_J_per_m2": 1.54, "work_function_eV": [4.49, 2.72], "mean_tensile_surface_stress_averaged_over_directions_N_per_m": 0.1, "outer_atoms_move_out_from_slab_middle_A": [{"Au": -0.25}, {"Sc": -0.36, "Mg": -0.26}]}, "structure": {"cell": {"a": 4.189, "c": 6.906}, "sites": [["Sc", "1a", 0, 0, 0], ["Mg", "1b", 0, 0, 0.5], ["Au", "2h", "1/3", "2/3", 0.2832], ["Si", "2i", "2/3", "1/3", 0.1978]], "relaxed_in": "r²SCAN", "starting_structure": "a calculated one, made by putting other elements into a structure from the Materials Project or the Crystallography Open Database and relaxing it with the learned potential PET-OMat", "slab": {"atoms": 24, "thickness_A": 14.5, "surface_cell": {"a": 4.19, "b": 6.91, "gamma": 90.0}}}, "ground_state": {"method": "r²SCAN", "program": "dft", "energy_above_hull_meV_per_atom": 0, "magnetic_order": "none"}, "notes_on_the_results": {"notes": ["The cut breaks 13.8 Mg–Au (2.84 Å), 13.8 Sc–Au (3.11 Å), 6.9 Au–Si (2.49 Å), 6.9 Mg–Si (3.19 Å) and 6.9 Sc–Si (2.78 Å) bonds per nm², for the two new faces together.", "Another cut of this face gives 1.32 J/m², as the mean of its two sides."]}, "run_times": {"this_property": ["The learned potential PET-OMat, first guess at the structure, which DFT may not use (6 atoms): 8 s on 4 vCPUs (Intel Xeon).", "The learned potential PET-OMat, screening and relaxations of candidate slabs, 3 runs (at most 112 atoms): from 60 s (1 face) to 2.5 min (12 faces) on 16 vCPUs, summing to 4.5 min.", "r²SCAN relaxation in a fixed cell, 6 runs (cell with vacuum): from 14 s (12 atoms, 81 k-points, 5 steps) to 2.8 min (60 atoms, 25 k-points, 7 steps) on 16 vCPUs, summing to 6.7 min.", "r²SCAN single point, 4 runs: from 12 s (6 atoms, 1,690 k-points) to 69 s (6 atoms, 1,911 k-points) on 4 vCPUs (AMD EPYC), summing to 2.4 min.", "r²SCAN single point, 7 runs: from 19 s (12 atoms, 1,040 k-points) to 4.5 min (60 atoms, 49 k-points, cell with vacuum) on 16 vCPUs, summing to 10 min.", "Together these used 5.9 vCPU-hours.", "These runs were for 6 cuts of its faces together."]}}